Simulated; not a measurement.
{"formula": "CuPS4", "space_group": "C2/c", "property": "Bader charges", "method": {"name": "r²SCAN+rVV10, with Bader's analysis of the density", "program": "our DFT code", "known_error": "In our tests on over 100 crystals, our DFT code's and VASP's mean charges of an element differed by 0.01 e in the median, and by about 0.3 e at most, in perchlorates, where our DFT code's match a calculation with all the electrons."}, "notes": ["A Bader charge is not an oxidation state: in a salt it's usually smaller, and in an alloy it also counts how the atoms share the space.", "Our own script averages the atoms' charges, and gives any maximum of the density on a bond between two like atoms of a non-metal or metalloid to those atoms.", "The remaining notes are on the crystal's structure and ground state.", "r²SCAN+rVV10 puts Cu's and Ag's filled d levels too high, so such a compound's gap is typically 0.6 to 1.1 eV too narrow, and can close."], "caution": "The crystal's structure or ground state is in some doubt; see the notes after the results.", "values": {"mean_charges_e": {"Cu": 0.72, "P": 1.68, "S": -0.6}, "mean_basin_volumes_Å3": {"Cu": 14.5, "P": 10.1, "S": 29.9}}, "structure": {"cell": {"a": 12.118, "b": 8.934, "c": 5.573, "beta": 106.93}, "sites": [["Cu", "4c", 0.25, 0.25, 0], ["P", "4e", 0, 0.7483, 0.25], ["S", "8f", 0.0986, 0.3687, 0.0508], ["S", "8f", 0.1305, 0.1342, 0.6752]], "relaxed_in": "r²SCAN+rVV10", "starting_structure": "a calculated one from the Alexandria database"}, "ground_state": {"method": "r²SCAN+rVV10", "program": "our DFT code", "energy_above_hull_meV_per_atom": 51, "magnetic_order": "none"}, "notes_on_the_results": {"notes": ["The remaining notes are on the crystal's structure and ground state.", "The crystal's relaxation began in space group P-1 with 12 atoms in the primitive cell, and ended within 0.03 Å of the higher symmetry of space group C2/c.", "Learned potentials relaxed some other structures of this formula and put them higher, and DFT didn't calculate them, so one may still be lower."]}, "run_times": {"this_property": ["Our DFT code, r²SCAN+rVV10 single point with Bader charges (12 atoms, 168 k-points): 19 s on 16 vCPUs (AMD EPYC)."]}}